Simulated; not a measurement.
{"formula": "HfPd2Au4", "space_group": "C2/m", "property": "Bader charges", "method": {"name": "r²SCAN, with Bader's analysis of the density", "program": "our DFT code", "known_error": "In our tests on over 100 crystals, our DFT code's and VASP's mean charges of an element differed by 0.01 e in the median, and by about 0.3 e at most, in perchlorates, where our DFT code's match a calculation with all the electrons."}, "notes": ["A Bader charge is not an oxidation state: in a salt it's usually smaller, and in an alloy it also counts how the atoms share the space.", "Our own script averages the atoms' charges, and gives any maximum of the density on a bond between two like atoms of a non-metal or metalloid to those atoms.", "Electrons between the atoms, as in an electride, count as an atom's unless the density has a maximum there.", "The values leave out spin–orbit coupling."], "structure": {"cell": {"a": 8.183, "b": 7.944, "c": 3.915, "beta": 91.58}, "sites": [["Hf", "2a", 0, 0, 0], ["Pd", "4i", 0.2399, 0, 0.5022], ["Au", "4e", 0.25, 0.25, 0], ["Au", "4h", 0, 0.2682, 0.5]], "relaxed_in": "r²SCAN", "starting_structure": "a calculated one from the Alexandria database"}, "values": {"mean_charges_e": {"Hf": 1.94, "Pd": -0.22, "Au": -0.38}, "mean_basin_volumes_Å3": {"Hf": 12.1, "Pd": 17.0, "Au": 20.3}}, "ground_state": {"method": "r²SCAN", "program": "our DFT code", "energy_above_hull_meV_per_atom": 71, "magnetic_order": "none"}, "notes_on_the_results": {"notes": ["The remaining notes are on the crystal's structure and ground state.", "Another structure of this formula, one built by analogy with a form of Pd₂CuAu₄, in space group C2/m too but with its atoms arranged differently, lies 64 meV per atom below the crystal."]}, "run_times": {"this_property": ["Our DFT code, r²SCAN single point with Bader charges (7 atoms, 700 k-points): 19 s on 16 vCPUs (Intel Xeon)."]}}